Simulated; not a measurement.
{"formula": "Hf6Fe5Ir", "space_group": "Cmmm", "property": "Bader charges", "method": {"name": "r²SCAN, with Bader's analysis of the density", "program": "our DFT code", "known_error": "In our tests on over 100 crystals, our DFT code's and VASP's mean charges of an element differed by 0.01 e in the median, and by about 0.3 e at most, in perchlorates, where our DFT code's match a calculation with all the electrons."}, "notes": ["Sites are numbered by element in the order of the structure's list, and are given only where an element's atoms differ by 0.05 e or more.", "A Bader charge is not an oxidation state: in a salt it's usually smaller, and in an alloy it also counts how the atoms share the space.", "Our own script averages the atoms' charges, and gives any maximum of the density on a bond between two like atoms of a non-metal or metalloid to those atoms.", "Electrons between the atoms, as in an electride, count as an atom's unless the density has a maximum there.", "The values leave out spin–orbit coupling.", "The remaining notes are on the crystal's structure and ground state.", "r²SCAN puts the magnetic metals Cr, Fe and Co too low in energy beside many of their compounds, so one that has been made can seem unstable, most of all where that element is among its competing phases.", "r²SCAN can give a metal moments that are too large, or that the real one lacks, and can choose the wrong order."], "caution": "The crystal's structure or ground state is in some doubt; see the notes after the results.", "values": {"mean_charges_e": {"Hf": 1.36, "Fe": -1.18, "Ir": -2.28}, "charges_of_unlike_sites_e": {"Hf1": 1.4, "Hf2": 1.34, "Fe1": -1.1, "Fe2": -1.34, "Fe3": -1.06}, "mean_basin_volumes_Å3": {"Hf": 13.7, "Fe": 16.9, "Ir": 23.8}}, "structure": {"cell": {"a": 4.465, "b": 13.388, "c": 6.37}, "sites": [["Hf", "4k", 0, 0, 0.2439], ["Hf", "8n", 0, 0.3308, 0.2472], ["Fe", "2b", 0.5, 0, 0], ["Fe", "4i", 0, 0.166, 0], ["Fe", "4j", 0, 0.1664, 0.5], ["Ir", "2c", 0.5, 0, 0.5]], "relaxed_in": "r²SCAN", "starting_structure": "a calculated one from the Alexandria database"}, "ground_state": {"method": "r²SCAN", "program": "our DFT code", "energy_above_hull_meV_per_atom": 54, "magnetic_order": "antiferromagnetic"}, "notes_on_the_results": {"notes": ["The remaining notes are on the crystal's structure and ground state.", "In its magnetic order, a distortion strains the crystal by up to 0.8%, which is averaged out in the structure that is given."]}, "run_times": {"this_property": ["Our DFT code, r²SCAN single point with Bader charges (24 atoms, 240 k-points, spin-polarised): 2.0 min on 16 vCPUs (AMD EPYC)."]}}